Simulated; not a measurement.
{"formula": "NH4(HF)7F", "space_group": "P2_1/c", "property": "orbital make-up of the electronic states", "method": {"name": "r²SCAN+rVV10, with Löwdin's projections of the states", "program": "our DFT code", "known_error": "In our tests on 61 crystals, our DFT code and VASP agreed within 0.05 eV on a centre and 1 point on a share nine times in ten, but another choice of orbitals often changes a share by 10 to 60% of itself, and typically moves a centre by 0.1 eV, or by 0.3 for an early metal's d and 0.7 for a metal's p."}, "notes": ["Our DFT code projects the states on free atoms' orbitals, made orthogonal by Löwdin's method, and our own script averages over energy, so counts and shares are approximate.", "A shell's centre is the mean energy of the middle 80% of its filled states, over all its element's atoms, and its marks are the means around their 10% and 90% points. Its count includes its share of the bonds, so a formally empty shell has one too.", "What a shell has below the lowest energy that is counted, as in the 2s bands of N, O and F, is left out, so its count can be short.", "Energies are from the valence-band top, and states are counted down to −12 eV. A shell may have gaps between its marks, so its centre is a mean and needn't be a level. Weight in a distant band can pull a mark far out, and the centre too.", "The shares of the highest filled and the lowest empty state are means over any states that are degenerate with them. Those within 0.3 eV can differ, since a flatter band nearby can outweigh that state.", "The rest of the states lies in shells that aren't named, such as most elements' outer s, or in no orbital, as between the atoms.", "The remaining notes are on the crystal's structure and ground state.", "In a crystal of molecules, the gap in r²SCAN+rVV10 was typically 35 to 45% narrower than by G₀W₀ in our tests."], "values": {"filled_shells": {"N 2p": {"electrons_per_atom": 4.2, "centre_eV": -4.21, "lower_mark_eV": -4.9, "upper_mark_eV": -2.4}, "H 1s": {"electrons_per_atom": 0.3, "centre_eV": -4.64, "lower_mark_eV": -5.7, "upper_mark_eV": -3.6}, "F 2p": {"electrons_per_atom": 5.6, "centre_eV": -1.44, "lower_mark_eV": -5.0, "upper_mark_eV": -0.2}}, "shares_within_0.3_eV_of_the_valence_band_top_percent": {"F 2p": 99, "N 2p": 1}, "shares_within_0.3_eV_of_the_conduction_band_bottom_percent": {"H 1s": 68, "F 2p": 4, "the rest": 28}, "shares_of_the_highest_filled_state_percent": {"F 2p": 100}, "shares_of_the_lowest_empty_state_percent": {"H 1s": 68, "F 2p": 3, "the rest": 28}}, "structure": {"cell": {"a": 6.743, "b": 7.462, "c": 13.818, "beta": 105.85}, "sites": [["N", "4e", 0.0903, 0.1107, 0.1648], ["H", "4e", 0.0193, 0.6634, 0.3047], ["H", "4e", 0.0446, 0.1736, 0.438], ["H", "4e", 0.0606, 0.522, 0.6495], ["H", "4e", 0.0895, 0.1759, 0.0996], ["H", "4e", 0.2041, 0.5789, 0.9346], ["H", "4e", 0.2321, 0.1243, 0.2148], ["H", "4e", 0.3149, 0.706, 0.2366], ["H", "4e", 0.3744, 0.0852, 0.8465], ["H", "4e", 0.3822, 0.6572, 0.5399], ["H", "4e", 0.4318, 0.0008, 0.6614], ["H", "4e", 0.4859, 0.1716, 0.5652], ["F", "4e", 0.0025, 0.2129, 0.9589], ["F", "4e", 0.0843, 0.5057, 0.8985], ["F", "4e", 0.2185, 0.7213, 0.7588], ["F", "4e", 0.2379, 0.1051, 0.8046], ["F", "4e", 0.3716, 0.6884, 0.9789], ["F", "4e", 0.3725, 0.1483, 0.6013], ["F", "4e", 0.4082, 0.5519, 0.5843], ["F", "4e", 0.4806, 0.6069, 0.2037]], "relaxed_in": "r²SCAN+rVV10", "starting_structure": "a calculated one from the Materials Project"}, "ground_state": {"method": "r²SCAN+rVV10", "program": "our DFT code", "energy_above_hull_meV_per_atom": 1, "magnetic_order": "none"}, "run_times": {"this_property": ["Our DFT code, r²SCAN+rVV10 single point with density of states (80 atoms, 48 k-points, 360-point k-mesh for the density of states): 1.7 min on 16 vCPUs (AMD EPYC)."]}}